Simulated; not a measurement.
{"formula": "RuAl2", "space_group": "Fddd", "property": "point defect", "of": {"defect": "B on Al's site"}, "method": {"name": "r²SCAN supercell at one k-point, searched from several starting structures in PBEsol, corrected for its size, and set against HSE06's band edges", "program": "VASP 6.6.1, with our DFT code for the band edges and the permittivity, and pydefect 0.10.1 for the correction", "known_error": "This sort of defect wasn't checked systematically, but donors' levels deeper than 0.1 eV were 0.4 eV from measured ones on average, and anion vacancies' 0.6 eV; formation energies were 0.5 eV off for Schottky and Frenkel pairs, nearly all in halides, and a like calculation of neutral oxygen vacancies was 0.8 eV off."}, "notes": ["Charges from +2 to −2 were calculated, in a supercell of 72 atoms whose images lie 9.9 Å apart. There, at one mean-value k-point, away from Γ, VASP relaxed 15 defect structures with PBEsol, and then, with r²SCAN, the best at each charge that the defect held. A relaxation stops, often at its first step in the second functional, once it is predicted to gain under 4 meV more in the first or 8 meV in the second, and that gain is counted. One that runs out of steps may have up to 50 meV left. The size correction (after Kumagai and Oba) uses a static permittivity of 31 to 59 by axis.", "An electron that might trap itself beside it wasn't sought. Only the nearest neighbours are listed, so longer bonds may be left out.", "The remaining notes are on the crystal's structure and ground state.", "In an intermetallic compound, boride, carbide or silicide of a transition metal, the gap in r²SCAN can be too wide as well as too narrow."], "structure": {"origin_choice": 2, "cell": {"a": 4.707, "b": 7.979, "c": 8.783}, "sites": [["Ru", "8a", 0.125, 0.125, 0.125], ["Al", "16f", 0.125, 0.454, 0.125]], "relaxed_in": "r²SCAN", "starting_structure": "a calculated one from the Materials Project"}, "values": {"host_band_gap_eV": 0.59, "stable_charges": [0], "transition_levels": [], "formation_energy_with_fermi_level_at_valence_band_top_eV": {"0": 1.43}, "formation_energy_with_fermi_level_in_mid_gap_eV": 1.43, "growth_for_these_energies": {"favours_the_defect": "most", "chemical_potentials_from_elements_at_0_K_eV": {"B": -0.01, "Al": -0.69}, "in_equilibrium_with": ["solid RuB₂ from the Materials Project"]}}, "ground_state": {"method": "r²SCAN", "program": "our DFT code", "energy_above_hull_meV_per_atom": 0, "magnetic_order": "none"}, "notes_on_the_results": {"notes": ["Aligned by the mean electrostatic potential, HSE06's valence-band top lies 0.25 eV below r²SCAN's, and its conduction-band bottom 0.16 eV above r²SCAN's, whose gap is 0.18 eV with the supercell's settings. Unless it is said below, a deep level stays put while those edges move, so its depth changes by that edge's shift.", "The defect is neutral at every Fermi level, with no level in the gap.", "At a charge of 0, it has 5 Ru at 2.41 to 2.80 Å and 5 Al at 2.45 to 2.67 Å, where Al had 5 Ru at 2.57 to 2.72 Å and 5 Al at 2.60 to 2.73 Å."]}, "run_times": {"this_property": ["Our DFT code, r²SCAN single point (6 atoms, 5×5×5 k-mesh): 5 s on 4 vCPUs (AMD EPYC).", "Our DFT code, HSE06 single point with band energies (6 atoms, 180 k-points, bands at 7 k-points): 73 s on 16 vCPUs (AMD EPYC).", "Our DFT code, r²SCAN single point with band energies (6 atoms, 256 k-points, bands at 4 k-points): 7 s on 4 vCPUs (AMD EPYC).", "Our DFT code, r²SCAN DFPT Γ-point phonons, permittivity and Born charges with their ground state (6 atoms, 256 k-points, further k-points of its own for the field's response): 17 s on 16 vCPUs (AMD EPYC).", "pydefect, finite-size charge corrections, 12 runs: 2 to 3 s each on 4 vCPUs (AMD EPYC), summing to 26 s.", "Its runs, timed or not, include those on the perfect crystal, and any on an element, but not those behind its hull of competing phases."]}}